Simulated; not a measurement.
{"formula": "YPS", "space_group": "Pnma", "property": "point defect", "of": {"defect": "As on S's site", "site": ["S", "4c", 0.4867, 0.25, 0.6888]}, "method": {"name": "r²SCAN supercell at one k-point, searched from several starting structures in PBEsol, corrected for its size, and set against HSE06's band edges", "program": "VASP 6.6.1, with our DFT code for the band edges and the permittivity, and pydefect 0.10.1 for the correction", "known_error": "Twenty-four acceptors' levels were 0.26 eV from measured ones on average, and mostly too deep; formation energies were 0.5 eV off for Schottky and Frenkel pairs, nearly all in halides, and a like calculation of neutral oxygen vacancies was 0.8 eV off."}, "caution": "Some of these results are doubtful; see the notes after them.", "structure": {"cell": {"a": 5.378, "b": 5.335, "c": 16.744}, "sites": [["Y", "4c", 0.0124, 0.25, 0.147], ["Y", "4c", 0.4855, 0.25, 0.8619], ["P", "8d", 0.2043, 0.5386, 0.9972], ["S", "4c", 0.0089, 0.25, 0.3162], ["S", "4c", 0.4867, 0.25, 0.6888]], "relaxed_in": "r²SCAN", "starting_structure": "a calculated one from the Materials Project"}, "values": {"host_band_gap_eV": 0.9, "stable_charges": [1, 0, -1], "transition_levels": [{"charges": "+1/0", "above_valence_band_eV": 0.06, "below_conduction_band_eV": 0.84}, {"charges": "0/-1", "above_valence_band_eV": 0.58, "below_conduction_band_eV": 0.32}], "formation_energy_with_fermi_level_at_valence_band_top_eV": {"+1": 1.3, "0": 1.35, "-1": 1.93}, "formation_energy_with_fermi_level_in_mid_gap_eV": 1.35, "growth_for_these_energies": {"favours_the_defect": "most", "chemical_potentials_from_elements_at_0_K_eV": {"As": -0.03, "S": -1.67}, "in_equilibrium_with": ["solid YP₅ from the Materials Project", "solid YP from the Materials Project", "solid YAsS (structure by analogy)"]}, "unpaired_electrons": {"+1": 0, "0": 1, "-1": 0}, "capture_of_a_carrier": {"charge_before": -1, "captures": "hole", "zero_phonon_line_eV": 0.58, "relaxation_energy_eV": 0.29, "mean_phonon_energy_meV": 18, "huang_rhys_factor": 15.9, "classical_barrier_to_nonradiative_capture_eV": 0.07, "emission_peak_if_radiative_eV": null, "emission_width_at_300_K_eV": null}}, "ground_state": {"method": "r²SCAN", "program": "our DFT code", "energy_above_hull_meV_per_atom": 0, "magnetic_order": "none"}, "notes_on_the_results": {"notes": ["Charges from +1 to −1 were calculated, in a supercell of 96 atoms whose images lie 10.8 Å apart. There, at one mean-value k-point, away from Γ, VASP relaxed ten defect structures with PBEsol, and then, with r²SCAN, the best at each charge that the defect held. A relaxation stops, often at its first step in the second functional, once it is predicted to gain under 4 meV more in the first or 8 meV in the second, and that gain is counted. One that runs out of steps may have up to 50 meV left. The size correction (after Kumagai and Oba) uses a static permittivity of 15.5 to 19.5 by axis, from our DFT code's perturbation theory with r²SCAN. That functional gives this crystal a direct gap of only 0.55 eV, so the permittivity is a rough one, from a coarse k-mesh that avoids the points of high symmetry. Of two sites it is on the one that is lowest at a charge of −1, by 0.09 eV in PBEsol. Its other charges were started only there, and on another site its levels may differ.", "Aligned by the mean electrostatic potential, HSE06's valence-band top lies 0.25 eV below r²SCAN's, and its conduction-band bottom 0.13 eV above r²SCAN's, whose gap is 0.52 eV with the supercell's settings. Unless it is said below, a deep level stays put while those edges move, so its depth changes by that edge's shift.", "At a charge of −1, it has 5 Y at 2.76 to 2.88 Å, where S had 5 Y at 2.76 to 2.90 Å. At a charge of 0, with one unpaired electron and 48% of the atoms' spin on one As, it has 5 Y at 2.78 to 3.17 Å, where S had 5 Y at 2.76 to 2.90 Å. At a charge of +1, it has 1 S at 2.42 Å and 4 Y at 2.78 to 3.06 Å, where S had 5 Y at 2.76 to 2.90 Å (of which 1 Y is now 3.22 Å away), and lies 0.4 Å off the site.", "At a charge of −1 the defect can capture a hole from the valence-band top, which frees 0.58 eV. The atoms then move, by 2.4 amu^½ Å in mass-weighted distance, and give 0.29 eV to phonons, so the emission peaks at 0.29 eV. Of that relaxation, 0.05 eV is the correction for the cell's size, mostly for the ions' polarisation beyond it. The motion and its forces are only those within the cell. By the forces that set off that motion, the phonons' mean energy is 18 meV, and so the Huang–Rhys factor is 16. That makes the band 0.17 eV wide at half its height in the cold, and 0.30 eV at 300 K. The two states' parabolas cross 0.07 eV up, which is the classical barrier to capture without light. Any error in HSE06's gap passes into these energies. Stiff modes rule the phonons' mean energy, so the Huang–Rhys factor is a lower bound. By these energies so much of what the capture frees goes to phonons that it would hardly give light, so its peak and width are only for information. In our tests in GaN, this method's emission peaks were 0.15 to 0.9 eV too low.", "The level (+1/0) lies inside r²SCAN's own valence band, and would leave the gap if it moved with that edge to HSE06's. The level (+1/0) lies so near the valence-band top that the charge +1 may not be stable. Only the nearest neighbours are listed, so longer bonds may be left out.", "The remaining notes are on the crystal's structure and ground state.", "At its size, the gap in r²SCAN is typically 20 to 40% too narrow, by our tests, and can be under half the real one."]}, "run_times": {"this_property": ["Our DFT code, r²SCAN single point (24 atoms, 18 k-points): 8 s on 4 vCPUs (AMD EPYC 9R45).", "Our DFT code, HSE06 single point with band energies (24 atoms, 36 k-points, bands at 3 k-points): 4.9 min on 32 vCPUs (Intel Xeon).", "Our DFT code, r²SCAN single point with band energies (24 atoms, 36 k-points, bands at 4 k-points): 21 s on 4 vCPUs (Intel Xeon).", "Our DFT code, r²SCAN DFPT permittivity and Born charges with their ground state (24 atoms, 18 k-points): 3.3 min on 16 vCPUs (Intel Xeon).", "Our DFT code, r²SCAN DFPT Γ-point phonons with their ground state (24 atoms, 18 k-points): 28 min on 16 vCPUs (Intel Xeon).", "pydefect, finite-size charge corrections, 32 runs: 2 to 5 s each on 4 vCPUs (AMD EPYC), summing to 1.9 min.", "Its runs, timed or not, include those on the perfect crystal, and any on an element, but not those behind its hull of competing phases."]}}